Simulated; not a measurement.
{"material": "amorphous Ge₁₈Te₆₆Se₁₆", "nominal_atomic_percent": {"Ge": 18.0, "Se": 16.0, "Te": 66.0}, "how_its_cells_were_made": "A learned potential (a NEP) cooled 6 melts of about 100 atoms (starting temperature 1200 K) at 0.7 K/ps, under 0.3 GPa, and another, PET-MAD, annealed them. VASP, in r²SCAN+rVV10 without spin, then relaxed each glass's atoms and volume at 0 K. The melts were cooled under a load, which was chosen to bring six trial glasses near their measured densities. So fast a quench leaves more disorder than a real glass has, and the composition may really crystallise or unmix.", "cell": "Number 2 of 6. One cell's values scatter about the glass's.", "atoms_in_the_cell": {"Ge": 18, "Se": 16, "Te": 66}, "structure": {"method": "A learned potential's quench, last relaxed in r²SCAN+rVV10 by our DFT code.", "cubic_cell_side_angstrom": 15.214, "positions_angstrom": {"Ge": [[7.54, 13.23, 4.39], [9.1, 6.76, 2.89], [12.23, 15.06, 14.96], [14.79, 10.85, 3.06], [10.71, 15.03, 11.32], [4.61, 7.44, 9.84], [14.88, 11.24, 11.47], [5.75, 9.77, 7.01], [5.22, 2.85, 13.89], [12.37, 1.3, 7.9], [1.94, 12.87, 14.07], [10.24, 0.22, 5.2], [2.36, 9.01, 12.38], [9.37, 3.42, 6.5], [2.85, 5.41, 12.45], [10.79, 2.98, 14.0], [12.82, 3.77, 8.11], [12.45, 7.46, 3.06]], "Se": [[9.96, 1.09, 7.52], [6.22, 1.9, 11.94], [13.12, 3.48, 14.4], [1.26, 7.02, 13.12], [4.68, 8.55, 11.96], [0.86, 13.83, 0.7], [10.6, 8.28, 1.81], [3.03, 5.63, 10.04], [9.96, 4.59, 2.94], [8.22, 0.28, 3.96], [7.05, 6.69, 1.77], [0.61, 13.41, 12.09], [4.86, 5.24, 13.68], [1.5, 10.05, 10.43], [10.72, 4.84, 8.02], [10.37, 1.2, 0.29]], "Te": [[5.2, 12.34, 7.27], [14.65, 4.06, 6.23], [7.03, 6.79, 9.05], [0.08, 8.01, 8.48], [4.68, 12.23, 11.51], [14.0, 10.19, 13.65], [9.43, 12.59, 0.46], [9.06, 4.75, 14.91], [3.52, 7.87, 1.98], [7.54, 8.95, 0.27], [11.54, 13.3, 13.16], [3.16, 9.62, 4.08], [0.42, 4.91, 1.75], [11.4, 5.6, 11.2], [3.53, 8.54, 7.74], [0.88, 14.47, 7.57], [1.52, 11.88, 6.64], [8.58, 12.57, 6.7], [1.83, 10.28, 14.66], [8.23, 5.51, 12.35], [3.06, 1.68, 14.77], [8.29, 14.08, 10.7], [12.65, 11.45, 1.75], [1.65, 1.28, 3.8], [11.35, 9.29, 13.11], [12.94, 8.6, 9.77], [2.92, 0.97, 6.69], [11.84, 1.99, 4.22], [15.14, 2.22, 1.78], [3.12, 14.15, 10.31], [12.69, 4.96, 2.34], [4.96, 0.36, 8.75], [7.47, 9.56, 8.94], [13.11, 11.38, 9.57], [12.39, 14.12, 2.22], [12.88, 14.8, 9.78], [4.94, 13.27, 4.72], [3.71, 3.03, 3.16], [8.38, 8.3, 12.86], [11.12, 13.05, 5.66], [13.86, 1.23, 13.46], [14.66, 6.84, 6.02], [4.49, 13.5, 13.92], [4.91, 0.59, 1.64], [8.76, 7.59, 5.36], [7.14, 3.44, 8.17], [7.86, 11.34, 13.73], [14.38, 10.92, 5.66], [2.44, 5.35, 4.33], [14.78, 8.34, 2.26], [8.46, 11.39, 2.76], [7.67, 0.03, 13.11], [4.45, 5.5, 6.36], [1.55, 2.39, 10.09], [1.46, 3.2, 12.78], [5.58, 3.01, 5.79], [1.89, 11.95, 2.42], [4.65, 9.66, 0.16], [6.88, 2.46, 0.67], [13.77, 0.6, 5.74], [11.84, 7.74, 5.61], [13.93, 4.55, 10.3], [10.5, 2.44, 11.48], [12.2, 6.71, 13.58], [6.28, 8.98, 4.61], [4.23, 3.02, 9.6]]}}, "density": {"method": "The volume that VASP's r²SCAN+rVV10 gave after the learned potential's quench.", "known_error": "It was about 4% under the measured density in 32 chalcogenide glasses and films.", "g_per_cm3": 5.18}, "thermal_conductivity": {"method": "Calculated by the harmonic theory of Allen and Feldman, in r²SCAN+rVV10 without spin, by our plane-wave PAW DFT code. That relaxed the cell's atoms again at its volume, to 0.003 eV/Å, and found its force constants by perturbation theory, at 300 eV and Γ. They were interpolated to 4×4×4 wavevectors. The long-ranged forces of the Born charges are left out in this cell, and the levels there are smeared by 0.05 eV. A mode's diffusivity sums its couplings to the others by the heat flux, and we gave that sum's delta function a Gaussian's standard deviation of 0.29 meV, which is four spacings of the lower half of the modes. The modes have Bose–Einstein statistics, and the structure is frozen at every temperature. Anharmonicity, the long free paths of sound waves, any electrons' heat and a film's interfaces are left out.", "known_error": "It usually reads low, and it failed its check on changes. For about 35 chalcogenide glasses and films at room temperature, it gave a median of about 0.75 of the measured value, and 0.6 to 1.15 for eight in ten. Most bulk selenides read about 0.7, as did Ge₂Sb₂Te₅, the best-measured film, while one laboratory's films and two Te-rich glasses mostly read high. It followed the changes among bulk Ge–Ga–Se glasses, but among like tellurides it did worse than assuming none. Other temperatures are unchecked, and many such glasses soften or crystallise below 600 K.", "cautions": ["Some of these results are doubtful; see the notes after them."], "at_300_k_w_per_m_k": 0.122, "along_x_y_and_z_at_300_k_w_per_m_k": [0.133, 0.128, 0.105], "by_temperature_w_per_m_k": {"100 K": 0.116, "150 K": 0.12, "200 K": 0.121, "250 K": 0.122, "300 K": 0.122, "400 K": 0.122, "500 K": 0.123, "600 K": 0.123}, "notes_on_the_results": {"cautions": ["In this cell, some interpolated modes away from Γ are imaginary, and are left out.", "Its response to a field was very uneven, or off by over 10% by the program's estimate, so it was run again without the field."]}}, "run_times": ["r²SCAN+rVV10 relaxation, perturbation theory with a field and Allen–Feldman sums in our DFT code (100 atoms): 3,765 s on 16 vCPUs (AMD EPYC).", "r²SCAN+rVV10 relaxation, perturbation theory and Allen–Feldman sums in our DFT code (100 atoms): 3,099 s on 16 vCPUs (AMD EPYC)."]}